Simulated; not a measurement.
{"formula": "La3BiTe3", "space_group": "R-3", "property": "band gap", "method": {"name": "HSE06, without phonons or spin–orbit coupling, but for the values that name the coupling", "program": "dft", "known_error": "In our tests on 56 compounds of Tl, Pb or Bi, HSE06 without spin–orbit coupling missed the measured gap by 0.5 eV on average, and was usually too wide."}, "notes": ["HSE06's band edges were sought on its k-mesh, at points where the ground state's bands lie at or near their edges, and where its own levels pointed to a narrower gap. So a place that symmetry doesn't fix is usually taken from those bands, and is only rough.", "The change that spin–orbit coupling makes to the gap is from HSE06 made self-consistent with it.", "The gap with the coupling is the one to compare with measurement.", "In our tests on 16 gaps under 4 eV, HSE06 with the coupling was 0.2 eV narrower than measured on average, and it can be 1 eV narrower in an ionic crystal.", "Coordinates of k are in the reciprocal axes of the conventional cell.", "The remaining notes are on the crystal's structure and ground state.", "The ground state's two gaps alone don't show whether spin–orbit coupling has inverted the bands."], "caution": "Some of these results are doubtful; see the notes after them.", "values": {"band_gap_eV": 0.86, "gap_type": "indirect", "valence_top_at": "near k = (0.17, −0.05, 0.79)", "conduction_bottom_at": "near k = (0, 0, 1.14)", "least_direct_gap_eV": 0.91, "least_direct_gap_at": "near k = (0.04, −0.01, 1.13)", "band_gap_with_spin_orbit_eV": 0.49, "gap_type_with_spin_orbit": "indirect, but nearly direct", "least_direct_gap_with_spin_orbit_eV": 0.5}, "structure": {"cell": {"a": 9.545, "c": 19.482}, "sites": [["La", "18f", 0.0128, 0.3855, 0.4215], ["Bi", "6c", 0, 0, 0.1613], ["Te", "18f", 0.0094, 0.2748, 0.5916]], "relaxed_in": "r²SCAN+rVV10", "starting_structure": "a calculated one from the Alexandria database"}, "ground_state": {"method": "r²SCAN+rVV10", "program": "dft", "energy_above_hull_meV_per_atom": 106, "band_gap_eV": 0.66, "band_gap_with_spin_orbit_eV": 0.34, "magnetic_order": "none"}, "notes_on_the_results": {"notes": ["At their nearest, the two edges' k-points lie 0.16 Å⁻¹ apart.", "In so narrow a gap the coupling may have inverted the bands, which this calculation doesn't check."]}, "run_times": {"this_property": ["HSE06 single point with band energies (14 atoms, 50 k-points, bands at 3 k-points): 3.9 min on 32 vCPUs (Intel Xeon).", "HSE06 single point with band energies, 2 runs (14 atoms, bands at 3 k-points): 76 s (9 k-points) and 4.2 min (3×3×3 k-mesh) on 16 vCPUs (AMD EPYC).", "HSE06+SOC single point with band energies (14 atoms, 3×3×3 k-mesh, bands at 4 k-points): 32 min on 16 vCPUs (AMD EPYC).", "Together these used 12 vCPU-hours."]}}